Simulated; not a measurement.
{"formula": "Ti", "space_group": "P6_3/mmc", "property": "relaxed structure and ground state", "method": {"name": "PBEsol", "program": "dft", "in_general": "The crystal is relaxed with density functional theory in a plane-wave PAW code, using PBEsol, a GGA functional, with spin. DFT starts from a learned potential's guess (PET-MAD or PET-OMat) where that lies near the starting structure, and from the starting structure too where the guess goes far. A few collinear magnetic orders are tried wherever a moment survives, and the relaxation keeps the starting symmetry unless such an order lowers it. All this is at 0 K, for perfectly ordered crystals, without zero-point energy, spin–orbit coupling, a Hubbard U or long-range dispersion forces."}, "values": {"volume_Å3_per_atom": 16.72, "density_g_per_cm3": 4.75, "formation_energy_eV_per_atom": 0.014, "band_gap_eV": 0.0, "magnetic_order": "none"}, "structure": {"cell": {"a": 2.901, "c": 4.589}, "sites": [["Ti", "2c", "1/3", "2/3", 0.25]], "relaxed_in": "PBEsol", "starting_structure": "a measured one from the Crystallography Open Database", "before_relaxation": {"space_group": "P6_3/mmc", "cell": {"a": 2.95, "c": 4.686}, "sites": [["Ti", "2c", "1/3", "2/3", 0.25]]}}, "measured": ["Measured at an unlisted temperature: a = 2.950 Å and c = 4.686 Å (Acta Geologica Sinica 87, 1275, 2013; COD 9017383). The relaxed volume is 5.3% smaller."], "notes_on_the_results": {"notes": ["Relaxed Ti: space group P6_3/mmc, 2 atoms in the primitive cell, 16.72 Å³ per atom, 4.75 g/cm³", "Neighbours: Ti has 12 Ti (6 at 2.84 and 6 at 2.90 Å) [anticuboctahedron].", "Formation energy: 0.014 eV per atom, from ω-Ti (space group P6/mmm; PBEsol puts this form 14 meV per atom lower than hcp Ti).", "Magnetism: no moments. No lower state came from starting with parallel or opposed spins.", "Band gap (PBEsol): none, so it is a metal. The density of states at the Fermi level, averaged over about 0.1 eV, is 0.95 per eV per atom."]}, "run_times": {"this_calculation": ["PBEsol single point, 7 runs: from 1 s (2 atoms, 2,304 k-points, light settings) to 19 s (4 atoms, 1,152 k-points, spin-polarised, light settings) on 4 vCPUs, summing to 66 s.", "PBEsol relaxation, 2 runs (2 atoms): 6 s (3,179 k-points, 6 steps) and 22 s (7,935 k-points, 4 steps) on 4 vCPUs.", "PBEsol single point with band energies (2 atoms, 1,764 k-points, bands at 468 k-points): 3 s on 4 vCPUs (AMD EPYC).", "Together these used 6.5 vCPU-minutes."]}}